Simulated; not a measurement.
{"formula": "InAl2Br8", "space_group": "C2/m", "property": "magnetic ground state among collinear orders", "method": {"name": "r²SCAN+rVV10", "program": "dft", "known_error": "On insulators without a U in our tests, it told rightly whether a magnet has a net moment or is an antiferromagnet in 124 of 135, missed measured ordered moments by 0.4 μB on average, and gave an order to 9 of 22 that really have none. Its competing phases and elements may have used any of our builds. Put on one zero, their energies agreed within 0.13 meV per atom in nine of ten, but about one magnetic run in fifty ended in another state."}, "notes": ["The moments are spins alone, and a site's is that within a sphere whose radius is about 0.4 of its atom's shortest bond.", "A label such as Br1 counts that element's sites, in the structure's order."], "caution": "Some of these results are doubtful; see the notes after them.", "structure": {"cell": {"a": 13.689, "b": 8.071, "c": 6.524, "beta": 95.81}, "sites": [["In", "2a", 0, 0, 0], ["Al", "4i", 0.1852, 0, 0.634], ["Br", "4i", 0.1812, 0, 0.2759], ["Br", "4i", 0.3449, 0, 0.7641], ["Br", "8j", 0.0978, 0.2281, 0.7412]], "relaxed_in": "r²SCAN+rVV10", "starting_structure": "a calculated one from the Alexandria database"}, "values": {"magnetic_order": "antiferromagnetic", "kind_of_order_is_decided_in_this_method": true, "net_moment_μB_per_formula_unit": 0.0, "site_moments_μB": {"In": [0.32, -0.32], "Br1": [0.04, -0.04], "Br3": [0.05, -0.05]}, "list_of_orders": [{"order": "the ground state's order (spins opposed in all of the In–In pairs at 6.53 Å and all at 7.98 Å)", "energy_meV_per_magnetic_atom": -19.8}, {"order": "spins opposed in none of the In–In pairs at 6.53 Å and all at 7.98 Å", "energy_meV_per_magnetic_atom": -18.0}, {"order": "spins opposed in all of the In–In pairs at 6.53 Å and half at 7.98 Å", "energy_meV_per_magnetic_atom": -11.7}, {"order": "spins opposed in none of the In–In pairs at 6.53 Å and half at 7.98 Å", "energy_meV_per_magnetic_atom": -9.8}, {"order": "parallel spins", "energy_meV_per_magnetic_atom": 0}]}, "ground_state": {"method": "r²SCAN+rVV10", "program": "dft", "energy_above_hull_meV_per_atom": 66}, "notes_on_the_results": {"notes": ["By their coarse meshes of k-points, the list's energies can be several meV off.", "The crystal's relaxation moved far from the starting structure.", "Spins are opposed in all of the In–In pairs at 6.52 Å and in all at 7.95 Å. With its spins parallel, the net moment is 0.99 μB per formula unit, which counts the spin outside the spheres too.", "This is the lowest state found from 11 collinear starts. The list's distances and energies, per In, are from rougher runs with fewer k-points, on the structure relaxed from parallel spins. With the two compared states relaxed and with the full k-points, this state lies 21 meV per In below parallel spins. The list leaves out further states, from −2.1 up. In the list, the state at 0 is a metal.", "In r²SCAN+rVV10, a gap as narrow as this crystal's is often half the real one, or less."]}}